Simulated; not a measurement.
{"film": "amorphous In–Ga–Zn oxide (In:Ga:Zn = 1:1:2)", "defect": "one added H", "method": "Plane-wave PAW DFT in VASP 6.6.1, with the potentials In_d, Ga_d_GW, Zn, O and H, at 450 eV, in a periodic amorphous cell of about 72 metal atoms, made self-consistent at the one k-point (¼, ¼, ¼). Each run begins with a rough one in PBEsol, which in a charged cell gives a BRMIX warning, as it starts from neutral atoms. Every run is a single point at a structure that r²SCAN relaxed in our DFT code, in a cell that a learned potential had quenched. A defect's structure is a minimum from a search about one site. It needn't be the lowest there, nor its charge the stable one. The cell has one defect for about 100 O, and a uniform background cancels any charge. Its O are matched to the perfect film's by the least movement, which also names any vacant site, and a distance from the defect is from the nearest of that site and its H. r²SCAN and LAK are meta-GGAs, and HSE06 is a screened hybrid. A quadrupole coupling, as NMR sees it, is C_Q = eQV_zz/h, where V_zz is the largest principal value in size of the electric field gradient at the nucleus, with the atoms at rest and no spin. η is that tensor's asymmetry, from 0 to 1, and near 1 the sign of C_Q means little. Q is 2.85783 for ²H, −25.58 for ¹⁷O, 772 for ¹¹⁵In, 107 for ⁷¹Ga and 122 for ⁶⁷Zn, in mb (Pyykkö, Mol. Phys. 116, 1328, 2018), the last good to 8%. The cores are frozen, so their polarisation is left out. The atoms described are any H, any hydroxyl's O, the nearest metal to any H on metal and, where electrons are trapped, the nearby metal or pair of metals whose spheres gain most s electrons in r²SCAN. Beside an H, those must also match the metals that hold the electrons in our DFT code. If that leaves no O or no metal, the most changed one is added, which is that within 4 Å whose 1s level the defect moves most, up or down. In, Ga and Zn count as bonded to O within 2.65, 2.35 and 2.5 Å, and to H within 2.45, 2.2 and 2.25, and H to O within 1.3.", "film's_making": "The film is modelled by 8 cubic, periodic and stoichiometric cells of 162 atoms, with no surface and no hydrogen of their own. A learned potential cooled each from a melt, at 30 K/ps from 1,900 to 700 K, at no pressure. Most compositions were cooled more slowly, but those like this one then tend to crystallise. r²SCAN relaxed the cells to zero pressure, though a cube keeps a shear stress of about 1 GPa, and aged them: it put a vacancy (neutral, and +2) or a proton at each O, or a hydride beside each metal atom, relaxed, undid that and relaxed again, and kept any form that was over 0.04 eV lower with no O–O or metal–metal bond. A wider search can still find lower ones. A sputtered or ALD film isn't made so, and its structure may differ.", "known_errors": "Against PySCF's r²SCAN with all electrons in 11 small molecules, the gradients at In, Ga and Zn were on average 10 to 12% too small with the usual potentials, and 2 to 4% with semicore ones, which free the next s and p shells. With either they were about 4% too small at O, and 3% too large at H. In four cells of amorphous InGaZnO₄, semicore potentials raised In's by 10%, Ga's by 9% and Zn's by 4%. No value here is corrected for that. In five defects' cells with the usual potentials, a cutoff of 600 eV or four k-points moved an element's in r²SCAN by under 1% on average. No larger cell was tried, and no second code has repeated a film.", "lab_check": "Against seven measured couplings of Zn, Ga and O in crystalline oxides and hydroxides, r²SCAN's median miss was 20%, which misses our bar of 15%, LAK's 20% and HSE06's 18%. r²SCAN's were 20 to 26% too small at three Ga, 43% at the one Zn, and up to 17% too large at three O. With semicore potentials, which we tried afterwards, its median miss was 18%. We found none at In or H, or in a film.", "series": "Quadrupole couplings: added H atoms in amorphous In–Ga–Zn oxide (In:Ga:Zn = 1:1:2)", "cell": {"name": "cell 6, site 116", "atoms_with_no_defect": "In18 Ga18 Zn36 O90", "side_Å": 12.8, "film's_density_g/cm³": 5.67}, "charge": "−1", "hydrogen_is": "a hydroxyl", "atoms_within_4_Å_of_the_defect_or_described_below,_by_their_numbers_in_this_cell,_xyz_in_Å": "H 162: 0.00 0.00 0.00; O 116: -0.37 0.30 0.84; Zn 47: -1.14 -0.71 -1.89; O 128: -1.33 1.16 -1.62; Zn 65: -1.11 2.17 0.30; O 113: 0.27 -2.02 -1.53; Zn 38: 0.41 -0.89 2.38; In 6: -2.50 -0.57 1.33; O 154: -2.31 -1.67 -0.48; Zn 55: 1.66 1.65 1.73; O 100: 2.35 0.67 -1.58; O 136: 0.78 2.82 0.34; O 77: 1.92 -1.98 1.61; In 7: 1.94 -2.50 -0.41; O 115: 0.97 0.68 3.22; O 155: -0.84 -2.32 2.52; O 89: 3.31 0.77 1.05; In 5: 1.98 2.66 -1.36; Zn 59: 2.11 -0.40 -3.21; In 2: -1.36 -3.52 -0.91; Zn 68: -0.57 2.16 -3.23; Ga 27: 3.90 -0.10 -0.82", "about_this_form": ["In r²SCAN this form's highest filled level lies over the conduction edge or within 0.3 eV of it, so in a larger cell the band may take its electrons.", "Its H is bonded as at charge +1, and metals nearby trap the two further electrons. Except in Ga-rich films with no In, such forms nearly always lie over their site's form at +1 in HSE06, even with the Fermi level at the conduction edge.", "The film doesn't go back once this defect is undone, so its changes include a lasting rearrangement."], "nuclei": [{"nucleus": "²H of atom 162", "is": "a hydroxyl's H", "neighbours_(and_how_many_O_each_metal_has)": "nearest O at 0.969 and 2.40 Å; its O has Zn at 2.08 Å (5 O), Zn at 2.10 Å (4 O), In at 2.35 Å (3 O)", "C_Q_MHz": {"r²SCAN": 0.294, "LAK": 0.294, "HSE06": 0.296}, "η": {"r²SCAN": 0.03, "LAK": 0.03, "HSE06": 0.03}}, {"nucleus": "¹⁷O of atom 116", "is": "a hydroxyl's O", "neighbours_(and_how_many_O_each_metal_has)": "Zn at 2.08 Å (5 O), Zn at 2.10 Å (4 O), In at 2.35 Å (3 O); H at 0.969 Å", "from_the_defect_Å": 0.97, "in_the_perfect_film": "Zn at 1.93 Å (4 O), Zn at 2.01 Å (5 O), In at 2.08 Å (5 O), Zn at 2.11 Å (4 O)", "moved_from_there_Å": 1.75, "in_the_perfect_film_in_r²SCAN": {"C_Q_MHz": -2.63, "η": 0.68}, "C_Q_MHz": {"r²SCAN": -6.74, "LAK": -7.09, "HSE06": -6.77}, "η": {"r²SCAN": 0.44, "LAK": 0.4, "HSE06": 0.46}}, {"nucleus": "¹¹⁵In of atom 6", "is": "a metal with a share of the trapped electrons", "neighbours": "O at 2.12, 2.35 and 2.44 Å; nearest metal Zn at 2.85 Å", "from_the_defect_Å": 2.89, "in_the_perfect_film": "O at 2.07, 2.08, 2.12, 2.12 and 2.26 Å; nearest metal Zn at 2.91 Å", "moved_from_there_Å": 1.09, "s_electrons_gained_in_r²SCAN": 0.3, "in_the_perfect_film_in_r²SCAN": {"C_Q_MHz": 221, "η": 0.31}, "C_Q_MHz": {"r²SCAN": -364, "LAK": -378, "HSE06": -384}, "η": {"r²SCAN": 0.2, "LAK": 0.19, "HSE06": 0.21}}], "other_atoms_within_4_Å": {"columns": "the atom (and its neighbours), its distance from the defect in Å, C_Q in MHz in the perfect film in r²SCAN, the same here in r²SCAN, LAK and HSE06, and η here in r²SCAN", "rows": ["Zn 47 (4 O) 2.32 -26.3 -23.3 -23.7 -24.2 0.77", "O 128 (InZn3) 2.40 -1.23 1.50 1.46 1.55 0.80", "Zn 65 (5 O) 2.45 -9.7 -11.8 -12.0 -12.0 0.40", "O 113 (In2Zn2) 2.55 -2.28 -2.99 -2.77 -3.16 0.51", "Zn 38 (4 O) 2.58 42.0 -30.5 -30.6 -32.1 0.56", "O 154 (In2Zn2) 2.89 -3.23 -2.01 -1.82 -2.11 0.71", "Zn 55 (4 O) 2.91 25.9 18.8 19.2 19.3 0.89", "O 100 (InGaZn, was InGaZn2) 2.91 -2.47 3.90 3.61 4.12 0.93", "O 136 (In2Zn2) 2.94 -3.50 -2.48 -2.38 -2.57 0.54", "O 77 (InZn3, was InZn2) 3.19 5.53 -3.32 -3.18 -3.55 0.86", "In 7 (5 O) 3.19 -187 218 219 230 0.58", "O 115 (GaZn2) 3.43 4.81 4.72 4.35 4.87 0.43", "O 155 (InZn2) 3.52 4.94 3.86 3.46 4.03 0.87", "O 89 (InGaZn2) 3.55 -4.05 2.20 -2.12 2.27 1.00", "In 5 (5 O) 3.59 212 235 233 245 0.28", "Zn 59 (5 O) 3.86 30.9 26.9 27.6 27.0 0.34", "In 2 (6 O) 3.88 -128 -177 -175 -189 0.71", "Zn 68 (5 O, was 4 O) 3.93 -17.1 -15.9 -16.3 -16.5 0.78", "Ga 27 (5 O) 3.99 11.2 -22.3 -22.5 -23.1 0.63"]}, "run_times": ["r²SCAN ground state, with core levels and field gradients, in VASP, 2 runs (162 to 163 atoms): 532 to 575 s each on 16 vCPUs (AMD EPYC, Intel Xeon).", "LAK ground state, with core levels and field gradients, in VASP (163 atoms): 701 s on 16 vCPUs (AMD EPYC).", "HSE06 ground state, with core levels and field gradients, in VASP (163 atoms): 2,929 s on 16 vCPUs (AMD EPYC)."]}